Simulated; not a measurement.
{"formula": "VN", "space_group": "Fm-3m", "property": "the elastic constants, and the bulk, shear and Young's moduli, in HSE06", "method": {"name": "small strains in HSE06, starting from the crystal as relaxed in HSE06", "program": "dft", "run_in": "HSE06", "as_run": ["The DFT code strained the relaxed crystal in HSE06. Its stresses aren't corrected for its coarse k-mesh, since we make no such correction for a magnetic insulator."], "in_general": "The crystal is relaxed in HSE06, with D3 dispersion if its ground state is in HSE06+D3 or has layers, chains or molecules, and strained slightly along each independent direction, in its magnetic order. Each cell's atoms are relaxed on a coarse k-mesh, and r²SCAN's change of stress on a fine one corrects for that, except in magnetic, correlated or nearly gapless insulators. The moduli are Hill's means at 0 K. The DFT code relaxes the crystal and each strained cell's atoms, and gives the stresses. Our own scripts combine them and fit the constants."}, "notes": ["The DFT code strained the relaxed crystal in HSE06. Its stresses aren't corrected for its coarse k-mesh, since we make no such correction for a magnetic insulator."], "structure": {"cell": {"a": 4.182}, "sites": [["V", "4a", 0, 0, 0], ["N", "4b", 0.5, 0.5, 0.5]], "relaxed_in": "HSE06", "starting_structure": "a measured one from the Crystallography Open Database"}, "values": {"bulk_modulus_in_HSE06_in_GPa": 268, "shear_modulus_in_HSE06_in_GPa": 197, "Young's_modulus_in_HSE06_in_GPa": 474}, "notes_on_the_results": {"notes": ["Elastic constants in GPa (atoms relaxed under strains of about 1%, averaged over magnetic domains): C₁₁ = 645, C₁₂ = 79.9, C₄₄ = 154.", "A polycrystal, by Hill's mean: bulk modulus 268 GPa, shear modulus 197 GPa, Young's modulus 474 GPa, Poisson's ratio 0.21."]}, "run_times": {"this_calculation": ["HSE06 relaxation in a fixed cell for the elastic constants, 5 runs (8 atoms, 147 k-points, spin-polarised): from 1.8 min (3 steps) to 11 min (7 steps) on 16 vCPUs, summing to 25 min."]}}